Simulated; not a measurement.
{"formula": "TiNb3Ga2C2", "space_group": "P3m1", "property": "electric field gradients and quadrupole couplings", "method": {"name": "r²SCAN", "program": "dft", "known_error": "In our tests on 74 crystals, 83 quadrupole couplings of various elements lay typically 10% from the measured ones, and within 25% four times in five, though small ones can be far off."}, "notes": ["The gradients are for atoms at rest. Vzz is the tensor's principal value of largest size. A coupling is the size of eQVzz/h, for the isotope's tabulated quadrupole moment Q (Stone, IAEA, INDC(NDS)-0833, 2021). A site's number counts its element's sites in the structure's order."], "values": {"sites": {"Ti": {"Vzz_1e21_V_per_m2": 1.68, "asymmetry": 0.0, "isotope": "49Ti", "quadrupole_coupling_size_MHz": 10.0, "highest_NQR_line_MHz": 2.15}, "Nb1": {"Vzz_1e21_V_per_m2": 2.87, "asymmetry": 0.0, "isotope": "93Nb", "quadrupole_coupling_size_MHz": 22.2, "highest_NQR_line_MHz": 3.7}, "Nb2": {"Vzz_1e21_V_per_m2": 3.73, "asymmetry": 0.0, "isotope": "93Nb", "quadrupole_coupling_size_MHz": 28.8, "highest_NQR_line_MHz": 4.81}, "Nb3": {"Vzz_1e21_V_per_m2": 2.95, "asymmetry": 0.0, "isotope": "93Nb", "quadrupole_coupling_size_MHz": 22.8, "highest_NQR_line_MHz": 3.81}, "Ga1": {"Vzz_1e21_V_per_m2": -14.0, "asymmetry": 0.0, "Vzz_axis": "along c", "isotope": "69Ga", "quadrupole_coupling_size_MHz": 57.7, "highest_NQR_line_MHz": 28.9}, "Ga2": {"Vzz_1e21_V_per_m2": -14.4, "asymmetry": 0.0, "Vzz_axis": "along c", "isotope": "69Ga", "quadrupole_coupling_size_MHz": 59.5, "highest_NQR_line_MHz": 29.7}, "C1": {"Vzz_1e21_V_per_m2": 0.15, "asymmetry": 0.0}, "C2": {"Vzz_1e21_V_per_m2": 0.1, "asymmetry": 0.0}}}, "structure": {"cell": {"a": 3.109, "c": 13.576}, "sites": [["Ti", "1a", 0, 0, 0], ["Nb", "1a", 0, 0, 0.32], ["Nb", "1b", "1/3", "2/3", 0.5017], ["Nb", "1b", "1/3", "2/3", 0.8242], ["Ga", "1a", 0, 0, 0.6628], ["Ga", "1b", "1/3", "2/3", 0.1586], ["C", "1c", "2/3", "1/3", 0.4107], ["C", "1c", "2/3", "1/3", 0.918]], "relaxed_in": "r²SCAN", "starting_structure": "a calculated one from the Open Quantum Materials Database"}, "ground_state": {"method": "r²SCAN", "program": "dft", "energy_above_hull_meV_per_atom": 0, "magnetic_order": "none"}, "notes_on_the_results": {"notes": ["By Löwdin's projections, Ga1's p orbital along the axis of Vzz holds 0.98 electrons, and the two across it 0.63 each on average; Ga2's p orbital along the axis of Vzz holds 1.02 electrons, and the two across it 0.65 each on average. These counts move charge from anions to cations, so they compare only between sites with like neighbours, and to about 0.03 electron. In our tests such counts followed large changes of a gradient, but not always those of about 10%.", "At Ti, Nb1, Nb2, Nb3, C1 and C2, a coarser mesh of k-points may change the gradient by up to a quarter, or by 0.04 × 10²¹ V/m² where it is small."]}, "run_times": {"this_property": ["r²SCAN single point with electric field gradients, 2 runs (8 atoms): 12 s (2,000 k-points) and 24 s (3,528 k-points) on 16 vCPUs (AMD EPYC).", "r²SCAN single point (8 atoms, 972 k-points): 27 s on 4 vCPUs (AMD EPYC).", "Together these used 11 vCPU-minutes."]}}